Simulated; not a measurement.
{"formula": "MgNi8", "space_group": "I4/mmm", "property": "magnetic ground state among collinear orders", "method": {"name": "r²SCAN", "program": "dft", "known_error": "On metals of V to Ni other than oxides and halides in our tests, it told rightly whether a magnet has a net moment or is an antiferromagnet in 82 of 96, made strong magnets' net moments 14% too large on average, and gave moments to 13 of 22 that have no magnetic order. Its competing phases and elements may have used any of our builds. Put on one zero, their energies agreed within 0.13 meV per atom in nine of ten, but about one magnetic run in fifty ended in another state."}, "notes": ["The moments are spins alone, and a site's is that within a sphere whose radius is about 0.4 of its atom's shortest bond.", "A label such as Ni1 counts that element's sites, in the structure's order.", "Moments that are too large can reverse the polarisation's sign, as they do in iron.", "In our tests r²SCAN made most magnetic metals' net moments too large, a few by over half. A weak moment can be several times too large, and even a large one may not be real."], "caution": "Some of these results are doubtful; see the notes after them.", "structure": {"cell": {"a": 7.508, "c": 3.527}, "sites": [["Mg", "2a", 0, 0, 0], ["Ni", "8h", 0.3272, 0.3272, 0], ["Ni", "8i", 0.3378, 0, 0]], "relaxed_in": "r²SCAN", "starting_structure": "a calculated one from the Alexandria database"}, "values": {"magnetic_order": "ferromagnetic", "kind_of_order_is_decided_in_this_method": true, "net_moment_μB_per_formula_unit": 4.68, "magnetisation_T": 0.55, "site_moments_μB": {"Mg": -0.04, "Ni1": 0.65, "Ni2": 0.68}, "spin_polarisation_at_fermi_level_percent": -69, "list_of_orders": [{"order": "parallel spins", "energy_meV_per_magnetic_atom": 0}, {"order": "spins opposed in half of the Ni1–Ni1 pairs at 2.41 Å, all of the Ni2–Ni2 pairs at 2.44 Å, none of the Ni1–Ni1 pairs at 2.60 Å and none of the Ni2–Ni2 pairs at 3.59 Å (0.4 to 0.7 μB on Ni)", "energy_meV_per_magnetic_atom": 42}, {"order": "spins opposed in none of the Ni2–Ni2 pairs at 2.44 Å and all at 3.59 Å (0.7 μB on only half of the Ni)", "energy_meV_per_magnetic_atom": 50}, {"order": "spins opposed in all of the Ni1–Ni1 pairs at 2.41 Å, none of the Ni2–Ni2 pairs at 2.44 Å, none of the Ni1–Ni1 pairs at 2.60 Å and none of the Ni2–Ni2 pairs at 3.59 Å (0.4 μB on Ni)", "energy_meV_per_magnetic_atom": 57}]}, "ground_state": {"method": "r²SCAN", "program": "dft", "energy_above_hull_meV_per_atom": 60}, "notes_on_the_results": {"notes": ["By their coarse meshes of k-points, the list's energies can be several meV off.", "The polarisation is averaged over about 0.1 eV, and is negative since it favours the minority spin.", "This is the lowest state found from 11 collinear starts. The list's distances and energies, per Ni, are from rougher runs with fewer k-points, on the structure relaxed from parallel spins. With the two compared states relaxed and with the full k-points, the best other state lies 40 meV per Ni higher. The list leaves out further states, from +59 up."]}}